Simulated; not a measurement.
{"formula": "Cd3TeSe2", "space_group": "Fdd2", "property": "surface energy and band edges", "of": {"face": "(0 1 0)", "termination": "Se, with Cd2Te at 0.10 Å beneath it as cut"}, "method": {"name": "r²SCAN+rVV10 on a slab, with HSE06 for the band edges that are marked so", "program": "dft", "known_error": "In our tests on ten faces, ionisation energies were on average 0.4 eV off in HSE06 and 0.8 in r²SCAN, and up to 1.1 and 1.7 too low (MgO), and seven faces' affinities 0.3 and 0.4 eV off on average, and up to 0.9 and 1.2; the surface energy is untested."}, "notes": ["The cut breaks 3.6 Cd–Se (2.66 Å) and 3.6 Cd–Te (2.81 Å) bonds per nm², for the two new faces together.", "The slab is bare and stoichiometric. A learned potential (PET-OMat) chose its cut and starting positions, from which r²SCAN+rVV10 relaxed it, with its middle held. A reconstruction may have been missed.", "The remaining notes are on the crystal's structure and ground state.", "Without spin–orbit coupling, a narrow gap in r²SCAN+rVV10 of a compound of Sb, Te, Hg or Tl can be too wide as well as too narrow.", "With spin–orbit coupling a gap in r²SCAN+rVV10 is usually too narrow, so it needn't be nearer the real one than the gap without."], "caution": "The crystal's structure or ground state is in some doubt; see the notes after the results.", "structure": {"cell": {"a": 8.821, "b": 26.462, "c": 12.468}, "sites": [["Cd", "16b", 0.0005, 0.2442, 0], ["Cd", "16b", 0.0106, 0.0804, 0.5064], ["Cd", "16b", 0.0111, 0.418, 0.5096], ["Te", "16b", 0.0012, 0.3309, 0.1297], ["Se", "8a", 0, 0, 0.1314], ["Se", "8a", 0, 0, 0.6313], ["Se", "16b", 0.0002, 0.1649, 0.13]], "relaxed_in": "r²SCAN+rVV10", "starting_structure": "a calculated one from the Alexandria database", "slab": {"atoms": 48, "thickness_A": 26.5, "surface_cell": {"a": 7.64, "b": 7.64, "gamma": 109.4}}}, "values": {"surface_energy_J_per_m2": 0.41, "ionisation_energy_eV": 5.81, "electron_affinity_eV": 4.82, "ionisation_energy_hse06_eV": 6.06, "electron_affinity_hse06_eV": 4.62, "gap_at_face_eV": 0.99, "tensile_surface_stress_averaged_over_directions_N_per_m": 0.4, "outer_atoms_move_out_from_slab_middle_A": {"Se": 0.14}}, "ground_state": {"method": "r²SCAN+rVV10", "program": "dft", "energy_above_hull_meV_per_atom": 8, "magnetic_order": "none"}, "notes_on_the_results": {"notes": ["The values leave out spin–orbit coupling, which takes the crystal's gap from 0.99 to 0.83 eV, and can move both band edges.", "The remaining notes are on the crystal's structure and ground state.", "The ground state's band edges weren't searched for again with spin–orbit coupling, so its gap with that may be too wide."]}, "run_times": {"this_property": ["The learned potential PET-OMat, first guess at the structure, which DFT may not use (24 atoms): 8 s on 4 vCPUs (AMD EPYC).", "The learned potential PET-OMat, screening and relaxations of candidate slabs, 3 runs (at most 128 atoms): from 65 s (1 face) to 8.5 min (15 faces) on 16 vCPUs (AMD EPYC), summing to 11 min.", "r²SCAN+rVV10 relaxation in a fixed cell, 4 runs (cell with vacuum): from 37 s (24 atoms, 9 k-points, 4 steps) to 2.6 min (48 atoms, 6 k-points, 6 steps) on 16 vCPUs (AMD EPYC), summing to 7.3 min.", "r²SCAN+rVV10 single point, 5 runs: from 60 s (24 atoms, 16 k-points, cell with vacuum) to 6.3 min (24 atoms, 72 k-points) on 4 vCPUs, summing to 15 min.", "r²SCAN+rVV10 single point, 3 runs (cell with vacuum): from 93 s (48 atoms, 12 k-points) to 3.3 min (72 atoms, 12 k-points) on 16 vCPUs (AMD EPYC), summing to 7.0 min.", "r²SCAN+rVV10 single point with band energies (48 atoms, 16 k-points, bands at 20 k-points, cell with vacuum): 7 s on one H100 GPU.", "r²SCAN+rVV10 single point with band energies (24 atoms, 32 k-points, bands at 1 k-point): 50 s on 4 vCPUs (Intel Xeon 6975P-C).", "HSE06 single point (24 atoms, 25 k-points): 72 s on 32 vCPUs (Intel Xeon).", "HSE06 single point, 2 runs (cell with vacuum): 3.3 min (24 atoms, 9 k-points) and 5.8 min (48 atoms, 4 k-points) on 16 vCPUs (Intel Xeon).", "r²SCAN+rVV10 single point, 4 runs (cell with vacuum): from 12 s (24 atoms, 9 k-points) to 6.4 min (120 atoms, 6 k-points) on 16 vCPUs, summing to 9.7 min.", "r²SCAN+rVV10 relaxation in a fixed cell, 2 runs (cell with vacuum, 5 steps): 4.7 min (72 atoms, 6 k-points) and 5.6 min (120 atoms, 4 k-points) on 16 vCPUs (Intel Xeon).", "r²SCAN+rVV10 single point with band energies, 2 runs (cell with vacuum): 7.5 min (72 atoms, 12 k-points, bands at 17 k-points) and 14 min (120 atoms, 6 k-points, bands at 14 k-points) on 16 vCPUs (Intel Xeon).", "Together these used 22 vCPU-hours and 7 s of an H100.", "These runs were for 3 cuts of its faces together."]}}